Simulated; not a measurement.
{"formula": "BaIn2O4", "space_group": "P2_1/m", "property": "point defect", "of": {"defect": "O vacancy", "site": ["O", "2e", 0.6376, 0.25, 0.0693]}, "method": {"name": "DD-RSH-CAM supercell at one k-point, with the atoms held where r²SCAN left them after a search in PBEsol, and corrected for its size", "program": "VASP 6.6.1, with our DFT code for the band gap and the permittivities, and pydefect 0.10.1 for the correction", "known_error": "Seven anion vacancies' levels were 0.2 eV from measured ones on average."}, "notes": ["The remaining notes are on the crystal's structure and ground state.", "The gap in r²SCAN is typically 20 to 30% too narrow, by our tests."], "caution": "Some of these results are doubtful; see the notes after them.", "values": {"host_band_gap_eV": 5.02, "stable_charges": [2, 1, 0], "further_charges_may_be_stable": true, "transition_levels": [{"charges": "+2/+1", "above_valence_band_eV": 3.66, "below_conduction_band_eV": 1.36}, {"charges": "+1/0", "above_valence_band_eV": 3.84, "below_conduction_band_eV": 1.18}]}, "structure": {"cell": {"a": 6.379, "b": 4.352, "c": 8.09, "beta": 101.19}, "sites": [["Ba", "2e", 0.2315, 0.25, 0.4267], ["In", "2e", 0.3457, 0.25, 0.8684], ["In", "2e", 0.8442, 0.25, 0.8883], ["O", "2e", 0.0396, 0.25, 0.6946], ["O", "2e", 0.1454, 0.25, 0.0702], ["O", "2e", 0.5593, 0.25, 0.6895], ["O", "2e", 0.6376, 0.25, 0.0693]], "relaxed_in": "r²SCAN", "starting_structure": "a calculated one from the Open Quantum Materials Database"}, "ground_state": {"method": "r²SCAN", "program": "our DFT code", "energy_above_hull_meV_per_atom": 0, "magnetic_order": "none"}, "notes_on_the_results": {"notes": ["Charges from +2 to 0 were calculated, in a supercell of 70 atoms whose images lie 10.2 Å apart. There, at one mean-value k-point, away from Γ, VASP relaxed eight defect structures with PBEsol, and then, with r²SCAN, the best at each charge that the defect held. A relaxation stops, often at its first step in the second functional, once it is predicted to gain under 4 meV more in the first or 8 meV in the second, and that gain is counted. One that runs out of steps may have up to 50 meV left. The size correction (after Kumagai and Oba) uses a static permittivity of 10.5 to 13.6 by axis. Of three sites it is on the one that is lowest at a charge of +2, by 0.60 and 0.66 eV in PBEsol. Its other charges were started only there, and on another site its levels may differ. Of the four sites that O has, only three were calculated.", "VASP then ran DD-RSH-CAM on three of the defect's structures and on the perfect cell, with the atoms held. Those are the states that were stable in r²SCAN or might become so, and the hybrid hasn't tested any other charge. The valence-band top is the perfect cell's highest level, moved by r²SCAN's step from its k-point to the true top, and the gap of 5.0 eV is DD-RSH-CAM's by our DFT code. DD-RSH-CAM's share of exact exchange falls from 100% at short range to 26% at long range, which is the inverse of the crystal's electronic permittivity, and is half way between at 0.4 Å.", "As the Fermi level rises through the gap, the defect's charge goes from +2 to +1, then 0. (+2/+1) lies 3.66 eV above the valence-band top and 1.36 eV below the conduction-band bottom. (+1/0) lies 3.84 eV above the valence-band top and 1.18 eV below the conduction-band bottom. No negative state was found to be stable in the gap.", "Counting from the valence-band top, the study from r²SCAN's energies, in HSE06's gap of 3.7 eV, has (+2/+1) at 2.62 eV; (+1/0) at 2.81 eV. That puts (+2/+1) 1.08 eV and (+1/0) 0.90 eV below HSE06's conduction-band bottom.", "At a charge of +2, its 4 nearest In (at first 2.15 to 2.23 Å away) move about 0.2 Å outwards. At a charge of +1, with one unpaired electron and 45% of the atoms' spin on three O and one In, its 4 nearest In (at first 2.15 to 2.23 Å away) move about 0.1 Å outwards. At a charge of 0, its 4 nearest In (at first 2.15 to 2.23 Å away) move by up to 0.2 Å inwards.", "No run was made at a negative charge, since the search stops where PBEsol shows no level of the defect's own for more electrons, so such a state isn't ruled out.", "The charge +1 is stable by only 0.09 eV, which is within this method's error, so it may not be stable at all. In our tests on nine oxides of Zn, Cd or main-group metals, DD-RSH-CAM's gap was always wider than the measured one, by 0.7 eV on average. So this gap may be too wide, and levels may lie nearer one edge or both than is given."]}, "run_times": {"this_property": ["Our DFT code, r²SCAN DFPT permittivity and Born charges with their ground state (14 atoms, 72 k-points, further k-points of its own for the field's response): 19 s on 16 vCPUs (AMD EPYC).", "Our DFT code, RPA@r²SCAN dielectric matrix at one q-point with its ground state (14 atoms, 2 k-points, 919 empty bands, 150 eV screening cutoff): 17 s on 16 vCPUs (AMD EPYC).", "Our DFT code, DD-RSH-CAM single point (14 atoms, 50 k-points): 54 s on 16 vCPUs (AMD EPYC).", "Our DFT code, DD-RSH-CAM's screened stand-in single point with band energies, 2 runs (14 atoms, 50 k-points, bands at 1 k-point): 56 to 89 s each on 16 vCPUs (AMD EPYC).", "Our DFT code, r²SCAN single point (14 atoms, 48 k-points): 9 s on 4 vCPUs (AMD EPYC).", "Our DFT code, HSE06 single point with band energies (14 atoms, 50 k-points, bands at 1 k-point): 73 s on 16 vCPUs (AMD EPYC).", "Our DFT code, r²SCAN single point with band energies (14 atoms, 80 k-points, bands at 4 k-points): 11 s on 4 vCPUs (AMD EPYC).", "Our DFT code, r²SCAN DFPT Γ-point phonons, permittivity and Born charges with their ground state (14 atoms, 72 k-points, further k-points of its own for the field's response): 38 s on 16 vCPUs (AMD EPYC).", "pydefect, finite-size charge corrections, 10 runs: 2 to 4 s each on 4 vCPUs, summing to 26 s.", "Its runs, timed or not, include those on the perfect crystal, and the semilocal search for the defect's structures."]}}